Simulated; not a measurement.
{"formula": "Ba2CuZn7", "space_group": "P-4m2", "property": "Bader charges", "method": {"name": "r²SCAN, with Bader's analysis of the density", "program": "our DFT code", "known_error": "In our tests on over 100 crystals, our DFT code's and VASP's mean charges of an element differed by 0.01 e in the median, and by about 0.3 e at most, in perchlorates, where our DFT code's match a calculation with all the electrons."}, "notes": ["Sites are numbered by element in the order of the structure's list, and are given only where an element's atoms differ by 0.05 e or more.", "A Bader charge is not an oxidation state: in a salt it's usually smaller, and in an alloy it also counts how the atoms share the space.", "Our own script averages the atoms' charges, and gives any maximum of the density on a bond between two like atoms of a non-metal or metalloid to those atoms.", "Electrons between the atoms, as in an electride, count as an atom's unless the density has a maximum there."], "values": {"mean_charges_e": {"Ba": 1.23, "Cu": -0.38, "Zn": -0.3}, "charges_of_unlike_sites_e": {"Zn1": -0.23, "Zn2": -0.22, "Zn3": -0.24, "Zn4": -0.38, "Zn5": -0.31}, "mean_basin_volumes_Å3": {"Ba": 26.8, "Cu": 18.9, "Zn": 20.5}}, "structure": {"cell": {"a": 4.491, "c": 10.719}, "sites": [["Ba", "2g", 0, 0.5, 0.2454], ["Cu", "1a", 0, 0, 0], ["Zn", "1b", 0.5, 0.5, 0], ["Zn", "1c", 0.5, 0.5, 0.5], ["Zn", "1d", 0, 0, 0.5], ["Zn", "2g", 0, 0.5, 0.6196], ["Zn", "2g", 0, 0.5, 0.891]], "relaxed_in": "r²SCAN", "starting_structure": "a calculated one from the Alexandria database"}, "ground_state": {"method": "r²SCAN", "program": "our DFT code", "energy_above_hull_meV_per_atom": 71, "magnetic_order": "none"}, "run_times": {"this_property": ["Our DFT code, r²SCAN single point with Bader charges (10 atoms, 384 k-points): 42 s on 4 vCPUs (AMD EPYC)."]}}